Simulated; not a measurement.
{"formula": "Co3Zn10", "space_group": "Fmm2", "property": "relaxed structure and formation energy", "method": {"name": "r²SCAN", "program": "dft", "known_error": "On magnetic metals in our tests, it missed measured formation enthalpies by 0.08 eV per atom and volumes by 2% on average. Its competing phases and elements may have used any of our builds. Put on one zero, their energies agreed within 0.13 meV per atom in nine of ten, but about one magnetic run in fifty ended in another state."}, "notes": ["A learned potential took the relaxation's first steps, and DFT finished it. No distortion of lower symmetry was looked for, except any that an order of spins or orbitals brings, so the crystal may be unstable against one.", "The hull is built from a list of measured and predicted phases of these elements, in the same method. Most of those were relaxed by a learned potential and then loosely by DFT, which in a few left the potential's cell as it was.", "In our tests the cohesive energies of 22 transition metals missed by 0.4 eV per atom on average, and a compound carries its elements' errors in proportion.", "The states at the Fermi level are averaged over about 0.1 eV.", "A label such as Co1 counts that element's sites, in the structure's order.", "The formation energy is relative to ferromagnetic fcc Co (lower in r²SCAN than its usual form) and hcp Zn.", "Our list of phases has no other structure of this formula, so none was compared.", "r²SCAN puts the magnetic metals Cr, Fe and Co too low in energy beside many of their compounds, so one that has been made can seem unstable, most of all where that element is among its competing phases. In our tests, the formation energies of CoSb, Co₂P, Zr₂Co, HfCo₂, FeGe, FeSi and Cr₃Si lay about 0.1 to 0.2 eV per atom above measured ones, but those of Pt's alloys with Cr or Fe (CrPt₃, FePt, FePt₃ and Fe₃Pt) lay about as far below.", "r²SCAN can give a metal moments that are too large, or that the real one lacks, and can choose the wrong order."], "values": {"formation_energy_eV_per_atom": -0.052, "energy_above_hull_meV_per_atom": 14, "cohesive_energy_eV_per_atom": 2.27, "band_gap_eV": 0.0, "states_at_fermi_level_per_eV_per_atom": 0.31, "unenhanced_sommerfeld_coefficient_mJ_per_K2_per_mol_of_atoms": 0.73, "density_g_per_cm3": 8.06, "volume_Å3_per_atom": 13.16, "magnetic_order": "ferromagnetic", "kind_of_order_is_decided_in_this_method": true, "net_moment_μB_per_formula_unit": 4.17, "dimensions_of_bonding": 3, "is_polar": true, "nearest_neighbours_Å": {"Co–Co": 2.36, "Co–Zn": 2.48, "Zn–Zn": 2.52}, "neighbours": {"Co1": "2 Co at 2.46 Å and 10 Zn at 2.53 to 2.69 Å [icosahedron]", "Co2": "4 Co (1 at 2.36, 2 at 2.46 and 1 at 2.48 Å) and 8 Zn at 2.51 to 2.57 Å [icosahedron]", "Co3": "11 Zn at 2.48 to 2.73 Å and 1 Co at 2.48 Å [icosahedron]", "Zn1": "11 Zn at 2.52 to 2.90 Å and 2 Co at 2.73 Å", "Zn2": "9 Zn (7 at 2.52 to 2.70 and 2 at 3.12 Å) and 4 Co (2 at 2.54 and 2 at 2.62 Å)", "Zn3": "5 Co (2 at 2.51, 2 at 2.53 and 1 at 2.55 Å) and 7 Zn (2 at 2.54, 1 at 2.57 and 4 at 2.59 Å) [icosahedron]", "Zn4 and Zn6": "2 Co at 2.53 to 2.58 Å and 9 Zn at 2.54 to 2.96 Å", "Zn5 and Zn7": "3 Co at 2.48 to 2.56 Å and 10 Zn at 2.63 to 3.12 Å", "Zn8": "10 Zn at 2.56 to 3.07 Å and 3 Co (1 at 2.57, 1 at 2.62 and 1 at 2.69 Å)"}, "lowest_mixture_of_other_formulas": [{"formula": "Co2Zn11", "space_group": "I-43m", "share_of_atoms": 0.688, "formation_energy_eV_per_atom": -0.065, "structure_is_from": "the Materials Project"}, {"formula": "Co2Zn3", "space_group": "P4_132", "share_of_atoms": 0.312, "formation_energy_eV_per_atom": -0.069, "structure_is_from": "our own calculations"}], "energy_above_that_mixture_meV_per_atom": 14}, "structure": {"cell": {"a": 12.513, "b": 12.413, "c": 8.811}, "sites": [["Co", "8c", 0, 0.1657, 0], ["Co", "8d", 0.0944, 0, 0.0721], ["Co", "8d", 0.1688, 0, 0.3331], ["Zn", "4a", 0, 0, 0.5302], ["Zn", "4a", 0, 0, 0.8165], ["Zn", "8c", 0, 0.1045, 0.2758], ["Zn", "8c", 0, 0.1934, 0.7151], ["Zn", "8d", 0.2029, 0, 0.6112], ["Zn", "16e", 0.1291, 0.1777, 0.4734], ["Zn", "16e", 0.1757, 0.1211, 0.8694], ["Zn", "16e", 0.1788, 0.1762, 0.1689]], "relaxed_in": "r²SCAN", "before_relaxation": {"source": "a guess, made by putting other elements into another crystal's structure, and relaxing or resizing it with learned potentials", "space_group": "Fmm2", "cell": {"a": 12.454, "b": 12.471, "c": 8.814}, "sites": [["Co", "8c", 0, 0.1645, 0], ["Co", "8d", 0.0994, 0, 0.068], ["Co", "8d", 0.1695, 0, 0.3328], ["Zn", "4a", 0, 0, 0.527], ["Zn", "4a", 0, 0, 0.816], ["Zn", "8c", 0, 0.1023, 0.2701], ["Zn", "8c", 0, 0.1945, 0.7166], ["Zn", "8d", 0.1993, 0, 0.6137], ["Zn", "16e", 0.1264, 0.1778, 0.472], ["Zn", "16e", 0.1763, 0.1249, 0.8674], ["Zn", "16e", 0.179, 0.1766, 0.168]]}}, "notes_on_the_results": {"notes": ["The relaxed crystal is itself among the listed phases, one built by analogy with a form of Fe₃Zn₁₀."]}, "run_times": {"relaxation_and_ground_state": ["The learned potential PET-OMat, first guess at the structure, which DFT may not use (26 atoms): 12 s on 4 vCPUs (AMD EPYC).", "r²SCAN single point (26 atoms, 3×3×3 k-mesh, spin-polarised): 64 s on 4 vCPUs (Intel Xeon).", "r²SCAN single point, 30 runs: from 12 s (26 atoms, 5×5×5 k-mesh, light settings) to 9.3 min (104 atoms, 64 k-points, spin-polarised) on 16 vCPUs, summing to 70 min.", "r²SCAN relaxation, 4 runs (spin-polarised): from 79 s (26 atoms, 105 k-points, 5 steps) to 13 min (52 atoms, 63 k-points, 6 steps) on 16 vCPUs (Intel Xeon), summing to 26 min.", "r²SCAN single point with band energies (26 atoms, 256 k-points, bands at 153 k-points, spin-polarised): 4.4 min on 16 vCPUs (Intel Xeon).", "Together these used 27 vCPU-hours."]}}